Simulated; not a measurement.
{"what": "Modifying a surface, as before an etch: OH replaced by Cl, on Si(100)-(2×1), with one OH and one H on each dimer, and every OH on the same side of the row", "coverage": "4 exchanges in the cell, which is 3.4 per nm², or 1/2 for each (1×1) cell of the unreconstructed face", "series": "The coverage changes, through 1, 2, 3 and 4 in the cell.", "method": "Plane-wave PAW DFT in our DFT code, with a smooth cutoff centred on 570 eV, a Γ-centred 3×3 mesh, a dipole correction, and Gaussian smearing of 0.02 eV, extrapolated to zero. Slabs and gases were relaxed in r²SCAN+rVV10. RPBE, rev-vdW-DF2 and HSE06 are single points on the r²SCAN+rVV10 structures and lattice, and of those only rev-vdW-DF2 has dispersion. The cell keeps the untreated lattice, so a modified layer can be strained. Energies have no zero-point, thermal or spin–orbit terms, and none is a barrier. Each slab's energy had a search for lower electronic states, spin-polarised ones included (a lighter one in HSE06). Each gas is the lowest of a few shapes, in each functional's own lowest spin, which needn't be the measured ground state.", "starting_surface": "H₂₄O₄Si₅₆, over 118.2 Å². The slab was cut from the bulk crystal, with 7 atomic layers and an H-capped back. The lowest 2 layers and their H are held. The best arrangements from annealing with the learned potential PET-MAD-S were at most 0.01 eV lower in DFT.", "search": "Basin hopping with short anneals, on the learned potentials PET-MAD-XS and PET-MAD-S (1.6), which have no spin, tried 6,635 structures, with the added atoms on the surface, in its bonds and beneath it. The lowest structures on like materials, from other starting surfaces and with other added elements were also tried here, first on a learned potential. The surface's own atoms could move, but none was added or lost beyond the exchange, which fixes only the net composition. A structure didn't count if a molecule had come off (but for a hydride that hydrogen bonds hold), if two like added atoms had bonded, if one lay among the held atoms, or if it stood over 6 Å above the starting top. Nor did one in which another OH had come apart, though that can be downhill by itself. DFT calculated 5 of them and relaxed 4, with PET-MAD-S choosing the optimiser's steps. The lowest in this cell needn't be the real surface's form, nor one that it can reach.", "known_errors": "This kind's check against measurements passed for structures, and missed for energies and levels. In r²SCAN+rVV10, 25 bond lengths of adatoms on metals, Si and Ge were off by a mean 1.3% (0.03 Å), and the commonest site was right in all 30 layers, though for I on Ni(100) the lowest structure was a rebuilt one, and not the measured overlayer. It overbound H, O, Cl and I on metals by a mean 12% of the bond to the free atom (0.41 eV in 14 cases, against a mark of 8%), and by 28% in the four with a halogen. On those 14, rev-vdW-DF2 erred by 12% and RPBE by 5%. They take the lowest calculated coverage, which can be below the measured one. In r²SCAN+rVV10, eight changes of a work function, ionisation energy or electron affinity were off by a mean 38% (0.51 eV, against a mark of 25%), and 11 of 12 measured signs were right. The largest error was 87% (2.6 eV), for O on diamond, where the search found a rebuilt layer that the real surface needn't have. No binding energy was checked on a semiconductor. Against nine measured enthalpies of reactions among main-group gases, the bare electronic energies were off by a mean 2% (0.16 eV) in r²SCAN+rVV10, 8% in RPBE, 5% in rev-vdW-DF2 and 2% in HSE06. Against four of tungsten's fluorides, which also lack spin–orbit coupling, r²SCAN+rVV10 overbound by a mean 7% (0.9 eV). Removal energies haven't been checked against measurements, and aren't etch rates. They can jump by several eV between coverages, with how well the hole heals. Of about 1,600 whose remaining atoms another calculation also reached, a fifth were over 10% lower with the rest in its lowest known form. RPBE's removal energies can be far below the others'. In one test each on Si, TiN and HfO₂, relaxing the slabs in RPBE at its own volume raised them by 1, 5 and 19% (up to 0.65 eV), which closed under a fifth of that difference. A second search, twice as hard and from another seed, ended over 0.05 eV a cell above or below the first in 3 of 78 plain overlayers, and in 33 of 76 rebuilt layers. Those 33 differed by a median 3% of the mean reaction energy (0.04 eV), and four by over 10%. On the same structures and one k-point, VASP differed from our DFT code by a mean 0.7% in both 173 reaction energies (0.01 eV) and 100 removal energies (0.03 eV).", "lowest_structure_in_r²SCAN+rVV10": "The added atoms lie on the surface, and break none of its back bonds.", "reaction_energies_eV (negative is downhill)": [{"reaction": "OH(surface) + HCl(g) → Cl(surface) + H₂O(g)", "mean_from_the_starting_surface": {"r²SCAN+rVV10": -0.19, "RPBE": -0.18, "rev-vdW-DF2": -0.2, "HSE06": -0.18}, "methods_on_its_sign": "they agree", "mean_from_3_to_4_in_the_cell": {"r²SCAN+rVV10": -0.17, "RPBE": -0.17, "rev-vdW-DF2": -0.19, "HSE06": -0.17}}, {"reaction": "OH(surface) + 1/2 Cl₂(g) → Cl(surface) + 1/2 O₂(g) + 1/2 H₂(g)", "mean_from_the_starting_surface": {"r²SCAN+rVV10": 1.34, "RPBE": 1.27, "rev-vdW-DF2": 1.36, "HSE06": 1.45}, "methods_on_its_sign": "they agree"}], "taking_off_an_atom": {"about": "The energy to take one atom of the surface into the gas, alone or with ligands from within 5 Å. PET-MAD-S ranked up to 12 unlike atoms that have enough within that reach, mostly with only their own and the nearest others, and DFT relaxed what the easiest of those left behind. That had no further search, so each value is an upper bound on its reaction's energy in this cell. A lone atom was taken from a modified site. Bonds and moves are net changes, since a like atom can drop into the hole. Only these products were tried.", "from_this_surface": [{"leaves_as": "SiCl(g)", "its_unpaired_electrons_in_r²SCAN+rVV10": 1, "energy_eV": {"r²SCAN+rVV10": 6.3, "RPBE": 5.23, "rev-vdW-DF2": 5.83, "HSE06": 6.12}, "methods_on_the_sign": "they agree", "bonds_cut": {"Si–Si": 3}, "its_ligands": "It had 1 of its 1 ligand already. For this product no atom was tried with its neighbours' ligands, which could cost less.", "atoms_tried": 1, "largest_move_of_the_rest_Å": 0.48}, {"leaves_as": "SiCl₂(g)", "its_unpaired_electrons_in_r²SCAN+rVV10": 0, "energy_eV": {"r²SCAN+rVV10": 5.72, "RPBE": 4.29, "rev-vdW-DF2": 4.99, "HSE06": 5.36}, "methods_on_the_sign": "they agree", "bonds_cut": {"Si–Si": 3, "Si–Cl": 1}, "its_ligands": "It had 1 of its 2 ligands, and took 1 from other atoms.", "atoms_tried": 2, "largest_move_of_the_rest_Å": 0.39}], "from_the_starting_surface": [{"leaves_as": "SiH(g)", "its_unpaired_electrons_in_r²SCAN+rVV10": 1, "energy_eV": {"r²SCAN+rVV10": 6.89, "RPBE": 5.98, "rev-vdW-DF2": 6.42, "HSE06": 6.82}, "methods_on_the_sign": "they agree", "bonds_cut": {"Si–Si": 3}, "its_ligands": "It had 1 of its 1 ligand already. For this product no atom was tried with its neighbours' ligands, which could cost less.", "atoms_tried": 1, "largest_move_of_the_rest_Å": 0.81}]}, "the_modified_layer": {"about": "All in r²SCAN+rVV10, as means over each group. For the surface's own atoms, two numbers are the values before and after the modification. Bonds are judged by distance. A back bond joins two of the starting surface's atoms, other than H and terminal groups, and counts as broken once it's 25% longer or another atom has gone into it. ICOHP (more negative for a stronger covalent bond, and not a bond energy) and the bond order ICOBI come from our DFT code's own, still provisional projection, and compare only between bonds of the same elements. Bader's charges are left out where their basins are in doubt. Löwdin's depend on the projection, and show only trends.", "added_atoms": [{"atoms": "4 Cl, bonded to 1 Si", "height_over_those_Å": 1.95, "Bader_charge_e": -0.77, "Löwdin_charge_e": -0.22, "Cl–Si": {"length_Å": 2.07, "ICOHP_eV": -7.07, "ICOBI": 0.89}}], "lowest_and_highest_added_atom_over_the_starting_top_Å": [-0.11, -0.11], "mean_distance_to_the_nearest_like_added_atom_Å": {"Cl": 3.8}, "the_surface's_atoms": [{"atoms": "4 Si, bonded to 1 Cl of the added atoms", "rise_Å": -0.03, "Bader_charge_e": [0.78, 0.67], "change_of_Löwdin_charge_e": 0.0, "back_bonds_an_atom": {"before": 3.0, "kept": 3.0}, "kept_back_bonds": {"to": "Si", "length_Å": [2.378, 2.375], "ICOHP_eV": [-5.37, -5.31], "ICOBI": [0.899, 0.88]}}], "broken_back_bonds_in_the_cell": 0}, "levels_eV": {"about": "The edges are the highest filled and lowest empty levels on the mesh, from the vacuum over the top face. The whole slab's are often states of its untreated back, so the upper half's take only levels with a third or more of their weight above about the starting slab's middle, and can jump by 1 eV or more as a level crosses that share. They are a thin slab's, which may be surface states, and aren't the bulk's ionisation energy or electron affinity.", "edges": {"r²SCAN+rVV10": {"before": {"whole_slab": [-4.9, -3.56], "upper_half": [-4.9, -3.56]}, "after": {"whole_slab": [-5.88, -4.5], "upper_half": [-5.88, -4.5]}}, "HSE06": {"before": {"whole_slab": [-5.19, -3.41], "upper_half": [-5.19, -3.41]}, "after": {"whole_slab": [-6.18, -4.36], "upper_half": [-6.18, -4.36]}}}, "rise_of_the_vacuum_level_over_the_held_atoms'_potential": {"r²SCAN+rVV10": 0.97, "RPBE": 0.94, "rev-vdW-DF2": 0.93, "HSE06": 0.97}}, "other_structures": {"others_that_r²SCAN+rVV10_relaxed_to_within_0.01_to_0.2_eV_a_cell": 2, "some_with_other_sites_or_bonds (which needn't be the next lowest)": [{"r²SCAN+rVV10_energy_above_this_one_eV_a_cell": 0.54, "added_atoms": "4 Cl bonded to 1 Si. Broken bonds of the surface's own: 2. New ones: 2."}]}, "structure": {"about": "Relaxed in r²SCAN+rVV10, in Cartesian Å, and without its 56 deepest atoms.", "cell": [[10.872, 0.0, 0.0], [0.0, 10.872, 0.0], [0.0, 0.0, 30.0]], "added": ["Cl 8.14 5.45 12.87", "Cl 0.01 2.70 12.87", "Cl 5.45 8.14 12.87", "Cl 2.70 0.01 12.87"], "others": ["H 10.75 8.27 12.35", "H 5.32 2.84 12.35", "H 8.27 10.75 12.35", "H 2.84 5.32 12.35", "Si 4.93 3.23 10.97", "Si 10.36 8.66 10.97", "Si 3.23 4.93 10.97", "Si 8.66 10.36 10.97", "Si 7.65 5.94 10.92", "Si 5.94 7.65 10.92", "Si 0.50 2.21 10.92", "Si 2.21 0.50 10.92", "Si 6.71 4.14 9.73", "Si 9.45 6.88 9.73", "Si 1.28 9.57 9.73", "Si 4.02 1.44 9.73", "Si 4.14 6.71 9.73", "Si 9.57 1.28 9.73", "Si 1.44 4.02 9.73", "Si 6.88 9.45 9.73"]}, "run_times": ["r²SCAN+rVV10 relaxation of the starting surface in our DFT code, with other functionals' single points (84 atoms): 298 s on 16 vCPUs (AMD EPYC).", "r²SCAN+rVV10 relaxations of a gas in our DFT code, with other functionals' single points, 8 runs (2 to 3 atoms): 29 to 800 s each on 8 vCPUs (AMD EPYC).", "r²SCAN+rVV10 relaxations with the treatment undone, in our DFT code (84 atoms): 620 s on 16 vCPUs (AMD EPYC).", "r²SCAN+rVV10 relaxations of the surfaces that products leave behind, in our DFT code, with other functionals' single points, 2 runs (77 to 82 atoms): 1,045 to 3,548 s each on 16 vCPUs (AMD EPYC).", "HSE06 single points in our DFT code, from r²SCAN+rVV10's states (84 atoms): 50 s on one H100.", "basin hopping on the learned potentials PET-MAD-XS and PET-MAD-S (1.6), 2 runs (80 atoms): 974 to 1,002 s each on 16 vCPUs (AMD EPYC).", "r²SCAN+rVV10 relaxations of a coverage's candidates in our DFT code, with other functionals' single points (80 atoms): 917 s on 16 vCPUs (AMD EPYC).", "relaxations with a learned potential, and not DFT, 2 runs (80 atoms): 1 s each on one shared H100.", "HSE06 single points in our DFT code, from r²SCAN+rVV10's states (80 atoms): 64 s on one H200."]}